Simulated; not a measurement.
{"formula": "Cu2Br3Cl", "space_group": "C2/m", "property": "band gap", "method": {"name": "HSE06, without phonons or spin–orbit coupling", "program": "dft", "known_error": "In our tests on 44 magnetic insulators of 3d metals, HSE06 missed the measured gap, mostly an edge of absorption, by 0.7 eV on average, and was usually too wide."}, "notes": ["Whether the gap is direct is judged in the zone of the magnetic cell, which is twice as large as the crystal's primitive cell and folds its bands.", "The remaining notes are on the crystal's structure and ground state.", "r²SCAN+rVV10 can choose the wrong magnetic order, or give one to a crystal that really has none."], "values": {"band_gap_eV": 1.58, "gap_type": "indirect", "least_direct_gap_eV": 2.14, "sizes_of_the_largest_moments_within_atomic_spheres_μB": {"Cu": 0.61, "Br": 0.17, "Cl": 0.13}}, "structure": {"cell": {"a": 18.532, "b": 3.456, "c": 11.925, "beta": 131.18}, "sites": [["Cu", "4i", 0.1217, 0, 0.3674], ["Cu", "4i", 0.3765, 0, 0.1236], ["Br", "4i", 0.1827, 0, 0.8113], ["Br", "4i", 0.3216, 0, 0.6984], ["Br", "4i", 0.4323, 0, 0.5613], ["Cl", "4i", 0.0697, 0, 0.9324]], "relaxed_in": "r²SCAN+rVV10", "starting_structure": "a calculated one from the Alexandria database"}, "ground_state": {"method": "r²SCAN+rVV10", "program": "dft", "energy_above_hull_meV_per_atom": 8, "band_gap_eV": 0.24, "magnetic_order": "antiferromagnetic"}, "run_times": {"this_property": ["HSE06 single point with band energies, 2 runs (24 atoms, 18 k-points, spin-polarised): 56 s (bands at 5 k-points) and 60 s (bands at 9 k-points) on 32 vCPUs."]}}